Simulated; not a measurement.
{"formula": "NdVO4", "space_group": "I4_1/amd", "property": "Seebeck coefficient against doping and temperature", "of": {"carriers": "electrons"}, "method": {"name": "Boltzmann equation at a constant relaxation time, on HSE06's bands without spin–orbit coupling, as our own script fitted them to its levels and r²SCAN's", "program": "Our DFT code and BoltzTraP2 26.3.1", "known_error": "In our only tests with gaps over 1 eV in r²SCAN, on three oxides and TiCoSb, whose gaps reach 2.2 eV, it fell short of all 14 measured coefficients, typically by a third. Those tests were with spin–orbit coupling."}, "notes": ["BoltzTraP2 interpolated the bands from 129 k-points that symmetry leaves distinct, and misses further points near the edges by about 2 meV.", "Each mass is that of one parabolic band with as many electrons and the same conductivity or Seebeck coefficient.", "The values without an axis are for grains of all orientations side by side.", "While one sign of carrier conducts, the coefficient depends on how the relaxation time changes with energy, and not on its length. The second set of values has scattering in proportion to the density of states, which in doped crystals missed measurements by more, nearly always falling short, and sometimes had the wrong sign.", "The highest power factor is sought among the dopings of 10¹⁷ to 10²¹ per cm³ that give the coefficient the carriers' own sign, and leave the Fermi level within 0.5 eV of the gap.", "Doping only moves the Fermi level in the static crystal's bands, which is crude at 10²¹ per cm³. Phonon drag and polarons are left out, and whether the crystal can be so doped or so heated isn't calculated.", "The remaining notes are on the crystal's structure and ground state.", "Nd is calculated as trivalent, with its 4f electrons held in the core, so their moment and levels are left out. Its PAW file is pslibrary's, regenerated with an added f projector that was set by agreement with VASP.", "The gap in r²SCAN is usually too narrow, but the 4f levels that are left out, above all Pr's and Tb's, can really lie inside a wide gap, and make the real one narrower still."], "caution": "Some of these results are doubtful; see the notes after them.", "values": {"net_doping_per_cm3": [1e+18, 1e+19, 1e+20, 1e+21], "seebeck_coefficient_microvolt_per_K": {"300 K": [-500, -304, -128, -33], "600 K": [-590, -393, -203, -65], "900 K": [-644, -446, -253, -92]}, "seebeck_coefficient_with_scattering_by_density_of_states_microvolt_per_K": {"300 K": [-448, -255, -92, -14], "600 K": [-539, -342, -156, -31], "900 K": [-590, -392, -200, -48]}, "seebeck_coefficient_by_axis_microvolt_per_K": {"a": {"300 K": [-500, -304, -128, -34], "600 K": [-591, -393, -204, -66], "900 K": [-645, -447, -254, -94]}, "c": {"300 K": [-500, -304, -128, -32], "600 K": [-590, -392, -202, -63], "900 K": [-642, -445, -251, -90]}}, "conductivity_over_relaxation_time_1e18_per_ohm_m_s": {"300 K": [0.026, 0.26, 2.6, 22], "600 K": [0.025, 0.25, 2.5, 21], "900 K": [0.024, 0.24, 2.3, 20]}, "conductivity_over_relaxation_time_by_axis_1e18_per_ohm_m_s": {"a": {"300 K": [0.024, 0.24, 2.3, 20], "600 K": [0.023, 0.23, 2.2, 19], "900 K": [0.022, 0.22, 2.1, 19]}, "c": {"300 K": [0.032, 0.32, 3.1, 25], "600 K": [0.03, 0.3, 3.0, 25], "900 K": [0.028, 0.28, 2.8, 24]}}, "fermi_level_above_the_conduction_band_bottom_eV": {"300 K": [-0.08, -0.02, 0.06, 0.31], "600 K": [-0.23, -0.1, 0.03, 0.3], "900 K": [-0.39, -0.21, -0.02, 0.29]}, "conductivity_mass_in_electron_masses": {"300 K": [1.1, 1.1, 1.1, 1.3], "600 K": [1.1, 1.1, 1.1, 1.3], "900 K": [1.2, 1.2, 1.2, 1.4]}, "seebeck_mass_in_electron_masses": {"300 K": [1.0, 1.1, 1.1, 1.1], "600 K": [1.1, 1.1, 1.1, 1.1], "900 K": [1.1, 1.1, 1.1, 1.1]}, "highest_power_factor_over_relaxation_time_1e10_W_per_m_K2_s": {"300 K": 4.2, "600 K": 11, "900 K": 20}, "doping_at_that_power_factor_per_cm3": {"300 K": 9e+19, "600 K": 3e+20, "900 K": 4e+20}, "seebeck_coefficient_at_that_power_factor_microvolt_per_K": {"300 K": -138, "600 K": -137, "900 K": -143}, "gap_of_these_bands_eV": 4.52}, "structure": {"origin_choice": 2, "cell": {"a": 7.362, "c": 6.437}, "sites": [["Nd", "4a", 0, 0.75, 0.125], ["V", "4b", 0, 0.25, 0.375], ["O", "16h", 0, 0.0707, 0.2062]], "relaxed_in": "r²SCAN", "starting_structure": "a measured one from the Crystallography Open Database"}, "ground_state": {"method": "r²SCAN", "program": "our DFT code", "energy_above_hull_meV_per_atom": 0, "magnetic_order_without_4f_moments": "none"}, "notes_on_the_results": {"notes": ["The bands are r²SCAN's, corrected by a fit to HSE06's own levels at 54 k-points. Near the edges the fit misses a point that is left out of it by about 1 meV, on average.", "The bands have a gap of 4.52 eV, against a gap of 3.38 eV in r²SCAN. The 4f electrons of Nd are held in the core. That leaves out their moments, which would scatter the carriers, and their levels, which may lie in the gap and trap them.", "Within 0.3 eV of their bottom, the conduction bands have minima at Γ (one valley).", "These bands leave out spin–orbit coupling, which our DFT code can't give with the PAW files that we made to hold 4f in the core. It would change the coefficient wherever it splits or moves a band's edge. In VASP's r²SCAN, the bands have a gap of 3.37 eV with it, and a gap of 3.37 eV without.", "The remaining notes are on the crystal's structure and ground state.", "An estimate puts this formula's other structure higher. It rests on a stored DFT result in our DFT code's r²SCAN+rVV10, shifted by a fit to the scale of our DFT code's r²SCAN. Only the shift depends on a structure that a learned potential relaxed."]}, "run_times": {"this_property": ["Our DFT code, r²SCAN single point with band energies, 5 runs (12 atoms, 45 k-points): from 8 s (bands at 6 k-points) to 22 s (bands at 102 k-points) on 4 vCPUs (Intel Xeon), summing to 66 s.", "Gaussian-process model of a hybrid's correction to the bands, 3 runs: 1 s each on 4 vCPUs (AMD EPYC), summing to 3 s.", "Our DFT code, HSE06 single point with band energies, 2 runs (12 atoms, 3×3×3 k-mesh, light settings): 93 s (bands at 20 k-points) and 2.0 min (bands at 28 k-points) on 16 vCPUs (Intel Xeon).", "BoltzTraP2, band interpolation and Boltzmann transport (12 atoms, 12 bands, 129 irreducible k-points): 4 s on 4 vCPUs (AMD EPYC).", "BoltzTraP2, band interpolation and search for valleys (12 atoms, 12 bands, 129 irreducible k-points): 2 s on 4 vCPUs (AMD EPYC).", "Together these used 61 vCPU-minutes."]}}